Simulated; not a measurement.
{"formula": "Ba2SmCu3O7", "space_group": "Pmmm", "property": "electric field gradients and quadrupole couplings", "method": {"name": "r²SCAN", "program": "our DFT code", "known_error": "In our tests on 74 crystals, none a known magnet or with a U, 83 quadrupole couplings lay typically 10% from the measured ones, but small ones can be far off, and in four salts with nearly degenerate d orbitals Fe's Mössbauer splittings were mostly 1.6 to 3 times too large."}, "notes": ["The gradients are for atoms at rest. Vzz is the tensor's principal value of largest size. A coupling is the size of eQVzz/h, for the isotope's tabulated quadrupole moment Q (Stone, IAEA, INDC(NDS)-0833, 2021). A site's number counts its element's sites in the structure's order.", "The gradients are those of the magnetic state, whose order, uneven filling of the orbitals or slight distortion can give a site a gradient or an asymmetry that the structure's symmetry forbids. Where it makes a site's atoms differ, the largest is given. An NQR line leaves out the hyperfine field of that order, which would split it.", "In our tests on five metals of lanthanides with 4f in the core, each relaxed in both codes, our DFT code's and VASP's gradients at atoms other than the lanthanide and Pt differed by up to a quarter, and small ones and their asymmetries by more.", "Any hyperfine field from the 4f moments of Sm is left out.", "The remaining notes are on the crystal's structure and ground state.", "Sm is calculated as trivalent, with its 4f electrons held in the core, so their moment and levels are left out. Its PAW file is pslibrary's, regenerated with an added f projector that was set by agreement with VASP.", "Without a U, r²SCAN can turn an insulating oxide or halide with moments into a metal.", "r²SCAN can give a metal moments that are too large, or that the real one lacks, and can choose the wrong order."], "caution": "Some of these results are doubtful; see the notes after them.", "structure": {"cell": {"a": 3.85, "b": 3.886, "c": 11.681}, "sites": [["Ba", "2q", 0, 0, 0.3191], ["Sm", "1a", 0, 0, 0], ["Cu", "1h", 0.5, 0.5, 0.5], ["Cu", "2t", 0.5, 0.5, 0.1494], ["O", "1d", 0.5, 0, 0.5], ["O", "2r", 0, 0.5, 0.1271], ["O", "2s", 0.5, 0, 0.1269], ["O", "2t", 0.5, 0.5, 0.342]], "relaxed_in": "r²SCAN", "starting_structure": "a measured one from the Crystallography Open Database"}, "values": {"sites": {"Ba": {"Vzz_1e21_V_per_m2": -10.3, "asymmetry": 0.89, "isotope": "137Ba", "quadrupole_coupling_size_MHz": 58.7, "highest_NQR_line_MHz": 33.0}, "Sm": {"Vzz_1e21_V_per_m2": null}, "Cu1": {"Vzz_1e21_V_per_m2": 7.0, "asymmetry": 0.64, "Vzz_axis": "along b (towards a neighbouring O)", "isotope": "63Cu", "quadrupole_coupling_size_MHz": 37.2, "highest_NQR_line_MHz": 19.8}, "Cu2": {"Vzz_1e21_V_per_m2": -8.44, "asymmetry": 0.01, "Vzz_axis": "along c", "isotope": "63Cu", "quadrupole_coupling_size_MHz": 44.9, "highest_NQR_line_MHz": 22.5}, "O1": {"Vzz_1e21_V_per_m2": 18.9, "asymmetry": 0.42, "isotope": "17O", "quadrupole_coupling_size_MHz": 11.7, "highest_NQR_line_MHz": 3.4}, "O2": {"Vzz_1e21_V_per_m2": 12.1, "asymmetry": 0.28, "isotope": "17O", "quadrupole_coupling_size_MHz": 7.5, "highest_NQR_line_MHz": 2.22}, "O3": {"Vzz_1e21_V_per_m2": 12.2, "asymmetry": 0.27, "isotope": "17O", "quadrupole_coupling_size_MHz": 7.57, "highest_NQR_line_MHz": 2.24}, "O4": {"Vzz_1e21_V_per_m2": 12.8, "asymmetry": 0.3, "isotope": "17O", "quadrupole_coupling_size_MHz": 7.94, "highest_NQR_line_MHz": 2.34}}}, "ground_state": {"method": "r²SCAN", "program": "our DFT code", "energy_above_hull_meV_per_atom": 3, "magnetic_order_without_4f_moments": "antiferromagnetic"}, "notes_on_the_results": {"notes": ["In 10²¹ V/m², Vzz comes out as −7.25 (asymmetry 0.40) at Sm. That isn't given as a value, since the 4f electrons are frozen as a round shell, which leaves out their own gradient.", "By Löwdin's projections, Cu1's d orbitals hold 9.26 electrons, and dxy + dx²−y² − (dxz + dyz)/2 − dz² is +0.22, with z along the axis of Vzz; Cu2's d orbitals hold 9.31 electrons, and dxy + dx²−y² − (dxz + dyz)/2 − dz² is −0.46, with z along the axis of Vzz. These counts move charge from anions to cations, so they compare only between sites with like neighbours, and to about 0.03 electron. A positive imbalance makes Vzz more positive, but uneven p orbitals, which aren't counted, often outweigh it.", "At Ba, O1, O2, O3 and O4, a coarser mesh of k-points may change the gradient by up to a quarter, or by 0.04 × 10²¹ V/m² where it is small.", "Where the asymmetry is near 1, Vzz's sign and axis say little."]}, "run_times": {"this_property": ["Our DFT code, r²SCAN single point with electric field gradients, 2 runs (26 atoms, spin-polarised): 46 s (144 k-points) and 66 s (384 k-points) on 16 vCPUs (AMD EPYC).", "Our DFT code, r²SCAN single point (26 atoms, 243 k-points, spin-polarised): 66 s on 16 vCPUs (AMD EPYC).", "Together these used 47 vCPU-minutes."]}}